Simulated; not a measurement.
{"film": "amorphous In–Ga–Zn oxide (In:Ga:Zn = 2:1:1)", "defect": "one H in an oxygen vacancy", "series": "Single H atoms in oxygen vacancies in amorphous In–Ga–Zn oxide (In:Ga:Zn = 2:1:1), from site to site", "method": "Plane-wave PAW DFT in our DFT code, at the one k-point (¼, ¼, ¼) and at the film's own fixed lattice. r²SCAN found the structures, with the middle of a smooth cutoff at 330 eV in the searches and then at 540 eV. HSE06, DD-PBE0 and HISS are single points at those structures, at 510 eV. DD-PBE0 has 1/ε∞ = 0.267 of exact exchange, by the film's calculated ε∞, and HISS is a double range-separated hybrid. An even number of electrons was relaxed without spin, and then tested for a lower magnetic state in r²SCAN, but in the hybrids only at saddles with a narrow gap. \"HSE06, relaxed\" is no single point, but has each structure converged again in HSE06. At each charge DFT relaxed starting structures about the site, and for a full shell that stayed there a learned potential proposed more. The lowest form at the site was taken, which needn't be the lowest in the cell. Where hops were searched, it then settled, step by step, into any lower minimum that it reaches with its electrons kept, either over less than 0.2 eV or, if that minimum is no hop away, by a way no higher than its lowest hop. Values are for the settled form unless they say otherwise. Only forms with the H on metal were searched, and a hydroxyl beside trapped electrons may lie lower. Further electrons count as the defect's if a metal within 4.2 Å of the H has a good share of them, so their trap may be a new bond beside it. Some starts at −1 moved metals or an O by 1 to 3 Å to make room for one, and how fast such a form arises is unknown. The learned potential followed up only the first round of those starts, and only where that gave a new or lower form. A formation energy has the Fermi level at the conduction edge, counts O from ½O₂ and H from ½H₂ at rest, and has Kumagai and Oba's correction for a charge's images. A level (q/q′) is the Fermi level at which those charges tie. Levels are counted from the same method's conduction edge in the perfect cell, with its atoms at rest, so a negative one is in the gap and a positive one in the band. That edge is at Γ, from a 2×2×2 mesh. Electrons that spread over more than a quarter of the atoms are the band's, and give no value. Atoms' shares and charges, lengths and harmonic wavenumbers are r²SCAN's. A free energy adds the ideal gas and three modes for each atom that comes or goes, and no other change in the film's vibrations or edges. To see whether the glass itself had relaxed, each full shell's form was undone, with any missing O put back in the best of up to 25 holes. A form one hop away wasn't, and may include such a gain. It's the end of one of the lowest few hops, and others may end lower. In, Ga and Zn count as bonded to O within 2.65, 2.35 and 2.5 Å, and to H within 2.45, 2.2 and 2.25. A bond to O is broken or made if it passes that by 0.15 Å on both sides. Coordinates are in Å from the O, the vacant site, the H or the middle of two H.", "film's_making": "The film is modelled by 8 cubic, periodic and stoichiometric cells of 171 atoms, with no surface and no hydrogen of their own. A learned potential cooled each from a melt, at 10 K/ps from 1,900 to 700 K, at no pressure. r²SCAN relaxed the cells to zero pressure, though a cube keeps a shear stress of about 1 GPa, and aged them: it put a vacancy (neutral, and +2) or a proton at each O, or a hydride beside each metal atom, relaxed, undid that and relaxed again, and kept any form that was over 0.04 eV lower with no O–O or metal–metal bond. A wider search can still find lower ones. A sputtered or ALD film isn't made so, and its structure may differ.", "known_errors": "At 34 sites r²SCAN's search was repeated with twice the effort and another seed. Of their 60 forms, 49 kept their energy within 0.05 eV. Seven came out lower, by up to 0.4 eV (about 30% of r²SCAN's gap), and four higher, by up to 0.75. Forms in five compositions were relaxed again in cells eight times as large, in r²SCAN at the lower cutoff and with no new search. Some bare vacancies then gave their electrons to the band, and fell by 0.4 to 1.5 eV (30% of r²SCAN's gap or more), so the small cell can hold forms that a film wouldn't. They were all three neutral ones whose filled level lay within 0.3 eV of the conduction edge, three of 13 from there to 0.7, and seven of nine at +1 within 0.6, but none of 13 deeper forms. With electrons kept at the defect, 39 levels moved by 0.05 eV (root mean square; 4% of that gap), and 81 formation energies by 0.06, but 20 others, in which more than five atoms move over 0.5 Å, by 0.18 (15%). At the same structures, 16 r²SCAN levels differed in VASP by 0.04 eV, and 40 formation energies by 0.07 (root mean squares; 3 and 5% of the gap). From each method's conduction edge, 29 levels lay on average 0.57 eV higher in r²SCAN than in the RPA with G₀W₀'s edge, and 0.40 higher in HSE06 (19 and 14% of G₀W₀'s gap). DD-PBE0's and HISS's differed from the RPA's by 2 and 5% of it (root mean squares), though their gaps are 17% wider. Those tests were made before starts that rearrange the film were added at −1. With about twice the starts, that form's energy then stayed within 0.05 eV at 11 of 16 sites, fell at two, by up to 0.7 eV (about half of r²SCAN's gap), and rose at three, by up to 0.5. In cells eight times as large, 20 forms with two electrons trapped beside one H were relaxed again too. Five of the nine whose filled level lay over r²SCAN's conduction edge or within 0.3 eV of it gave them to the band, but none of 11 deeper ones. With their electrons kept, their levels moved by 0.05 eV (root mean square; 3% of r²SCAN's gap). ", "lab_check": "We found no measured thermodynamic level or formation energy of this defect in an amorphous film, so those and their trends with composition are unchecked. In crystalline ZnO, r²SCAN makes H on an O site a shallow donor, as is observed. Five of hydrogen's harmonic wavenumbers in crystalline ZnO and In₂O₃ were 5.3% from measured ones in r²SCAN (root mean square, with the stretches' anharmonicity taken out), which just misses our bar of 5%. This defect's two were 8% low and 5% high. HSE06's gap of amorphous InGaZnO₄ is 21% under measured ones, and DD-PBE0's and HISS's are 8 to 9% over.", "cell": {"atoms": "In36 Ga18 Zn18 O99", "side_Å": 13.01, "film's_density_g/cm³": 6.1}, "site": "cell 2, site 107 (In3Zn), an O that was chosen at random, apart from its cell's others", "that_O_in_the_perfect_film": {"its_metals_(and_how_many_O_each_has)": "Zn at 1.94 Å (4 O), In at 2.12 Å (6 O), In at 2.14 Å (6 O), In at 2.19 Å (6 O)", "Bader_charge_e": -1.28, "electron's_potential_energy_over_the_mean_at_O_eV": -0.26, "atoms_within_3.5_Å_xyz": "O 0.00 0.00 0.00; Zn 0.73 -0.62 -1.68; In -0.29 -1.82 1.04; In -2.01 0.74 -0.01; In 1.45 0.92 1.37; O -1.97 -0.73 1.86; O 0.81 -0.78 2.59; O 0.60 -2.49 -1.27; O -1.92 0.35 -2.22; O -0.08 2.20 2.00; O 1.79 2.41 -0.06; O 2.72 0.12 -1.48; O -1.81 2.84 -0.33; O 0.71 0.18 -3.40"}, "cell's_gap_eV": {"r²SCAN": 1.25, "HSE06": 2.3, "DD-PBE0": 3.16, "HISS": 3.23, "HSE06, relaxed": 2.42}, "calculated_static_permittivity_in_the_correction": 13.8, "charges": [{"charge": "+1", "starting_structures": "28", "hydrogen_is": "H on metal", "hydrogen": [{"nearest_O_Å": 2.645, "its_metals": "In at 1.83 Å (5 O), In at 2.18 Å (5 O), In at 2.44 Å (5 O)", "Bader_charge_e": -0.43}], "from_the_chosen_site_Å": 0.16, "film's_change": {"furthest_move": "Zn by 1.77 Å", "move_over_0.5_Å": "2 Zn and 4 O", "bonds_broken": "1 In–O and 1 Zn–O", "bonds_made": "1 In–O, 1 Ga–O and 3 Zn–O"}, "atoms_within_3.5_Å_xyz": "H 0.00 0.00 0.00; In -0.33 -1.63 0.77; In 1.31 0.99 1.43; In -2.28 0.87 -0.09; O 1.40 2.23 -0.23; O -2.09 -0.47 1.64; O 0.58 -0.72 2.62; O 0.41 -2.47 -1.36; O -1.96 0.37 -2.16; O -0.26 2.22 2.02; O 0.80 0.27 -3.00; O 3.08 -0.67 1.26; O 1.25 -2.96 1.27; Zn 0.40 -1.62 -3.05", "H's_wavenumbers_cm⁻¹": [1430, 818, 561], "formation_energy_eV": {"r²SCAN": 3.44, "HSE06": 3.45, "DD-PBE0": 3.85, "HISS": 4.19, "HSE06, relaxed": 3.49}, "of_which_the_images'_correction_in_r²SCAN_eV": 0.09, "a_lower_form_one_hop_away": {"hop": "from H on metal to a hydroxyl", "barrier_in_r²SCAN_eV": 1.15, "formation_energy_eV": {"r²SCAN": 3.06, "HSE06": 3.06, "DD-PBE0": 3.49, "HISS": 4.02, "HSE06, relaxed": 3.09}}, "to_add_for_a_free_energy_eV": {"note": "Those two gases can't be in equilibrium together. In H₂, water sets a far lower potential for O, which wasn't calculated."}}, {"charge": "0", "starting_structures": "9, of which 5 gave electrons to the conduction band", "hydrogen_is": "H on metal", "hydrogen": [{"nearest_O_Å": 2.725, "its_metals": "Zn at 1.70 Å (3 O), In at 2.07 Å (5 O)", "Bader_charge_e": -0.49}], "trapped_electrons": {"of_the_highest_filled_level": "In with 3 O has 24% (and gains 0.56 e), In with 4 O has 8% (and gains 0.16 e)", "closest_of_those_metals": "In–In at 3.22 Å, against 3.26 in the perfect film"}, "from_the_chosen_site_Å": 0.29, "film's_change": {"furthest_move": "O by 1.49 Å", "move_over_0.5_Å": "2 O, 1 In and 1 Zn", "bonds_broken": "2 In–O and 1 Ga–O", "bonds_made": "1 In–O and 1 Zn–O"}, "trapped_electrons'_Kohn–Sham_level_eV": {"r²SCAN": -0.48, "HSE06": -1.07, "DD-PBE0": -1.87, "HISS": -1.71, "HSE06, relaxed": -1.07}, "formation_energy_eV": {"r²SCAN": 5.05, "HSE06": 4.97, "DD-PBE0": 5.02, "HISS": 5.4, "HSE06, relaxed": 4.98}}, {"charge": "−1", "starting_structures": "109, of which 73 gave electrons to the conduction band and 8 trapped their charge elsewhere in the film", "hydrogen_is": "H on metal", "hydrogen": [{"nearest_O_Å": 2.614, "its_metals": "Zn at 1.67 Å (3 O), In at 1.92 Å (5 O)", "Bader_charge_e": -0.48}], "trapped_electrons": {"of_the_highest_filled_level": "In with 3 O has 21% (and gains 0.80 e), In with 4 O has 12% (and gains 0.38 e)", "closest_of_those_metals": "In–In at 2.84 Å, against 3.26 in the perfect film"}, "from_the_chosen_site_Å": 0.59, "film's_change": {"furthest_move": "O by 1.53 Å", "move_over_0.5_Å": "2 O, 1 In and 1 Zn", "bonds_broken": "2 In–O and 1 Ga–O", "bonds_made": "1 In–O and 1 Zn–O"}, "atoms_within_3.5_Å_xyz": "H 0.00 0.00 0.00; Zn 1.04 -0.70 -1.10; In -1.77 0.65 0.36; O -1.77 0.38 -1.88; In 0.24 -1.61 2.05; In 1.80 0.74 1.85; O -1.60 -0.60 2.26; O 2.03 2.21 0.35; O 0.98 0.10 -2.87; O 1.17 -2.60 -1.07; O -1.49 2.74 0.12; O 3.02 0.00 -0.99; O 0.28 2.08 2.43; O -0.92 -3.02 0.95; Ga -0.58 1.06 -3.09; O -3.25 -0.83 -0.04", "H's_wavenumbers_cm⁻¹": [1514, 881, 533], "trapped_electrons'_Kohn–Sham_level_eV": {"r²SCAN": -0.44, "HSE06": -1.07, "DD-PBE0": -1.86, "HISS": -1.65, "HSE06, relaxed": -1.12}, "formation_energy_eV": {"r²SCAN": 4.91, "HSE06": 4.52, "DD-PBE0": 4.19, "HISS": 4.5, "HSE06, relaxed": 4.47}, "of_which_the_images'_correction_in_r²SCAN_eV": 0.09, "to_add_for_a_free_energy_eV": {"for its H, against 0.05 bar of H₂": {"100 °C": 0.3}, "note": "Those two gases can't be in equilibrium together. In H₂, water sets a far lower potential for O, which wasn't calculated."}}], "level_(+1/−1)_from_the_conduction_edge_eV": {"r²SCAN": 0.74, "HSE06": 0.54, "DD-PBE0": 0.17, "HISS": 0.16, "HSE06, relaxed": 0.49}, "that_level_with_the_lower_forms_one_hop_away_eV": {"r²SCAN": 0.92, "HSE06": 0.73, "DD-PBE0": 0.35, "HISS": 0.24, "HSE06, relaxed": 0.69}, "stable_charge_at_the_conduction_edge,_before_any_hop": {"r²SCAN": "+1", "HSE06": "+1", "DD-PBE0": "+1", "HISS": "+1", "HSE06, relaxed": "+1"}, "those_methods_agree_on_it": true, "formation_energy_of_this_site's_vacancy_with_no_H,_before_any_settling_elsewhere,_by_charge_eV": {"+2": {"r²SCAN": 3.76, "HSE06": 3.9, "DD-PBE0": 4.69, "HISS": 5.08, "HSE06, relaxed": 3.99}, "0": {"r²SCAN": 3.88, "HSE06": 3.63, "DD-PBE0": 3.69, "HISS": 4.12, "HSE06, relaxed": 3.62}}, "energy_of_filling_it_from_H₂,_for_each_H,_with_electrons_at_the_conduction_edge_eV": {"from charge 0 to +1": {"r²SCAN": -0.45, "HSE06": -0.18, "DD-PBE0": 0.16, "HISS": 0.07, "HSE06, relaxed": -0.13}, "from charge +2 to +1": {"r²SCAN": -0.32, "HSE06": -0.45, "DD-PBE0": -0.84, "HISS": -0.89, "HSE06, relaxed": -0.5}}, "notes": ["At charge +1, the film doesn't go back once the defect is undone, but in r²SCAN stays 0.94 eV over where it began.", "At charge 0, in r²SCAN, the highest filled level lies over the conduction edge or within 0.6 eV of it, so in a larger cell the band may take its electrons.", "At charge −1, a start whose charge was trapped further off, and so doesn't count as this defect's, lay 0.4 eV lower in the search."], "note_on_the_runs": "A run of rough relaxations has up to four, with the time of all and the steps of the longest.", "run_times": ["rough r²SCAN relaxations of a search, in our DFT code, 21 runs (171 atoms): 37 to 535 s each on 8 vCPUs (AMD EPYC, Intel Xeon).", "relaxations with a learned potential, and not DFT, 2 runs (171 atoms): 7 s each on one shared H100.", "rough r²SCAN relaxations of a search, in our DFT code, 58 runs (171 atoms): 88 to 3,401 s each on 4 vCPUs (AMD EPYC, AMD EPYC 9755, Intel Xeon).", "r²SCAN relaxation and single point, in our DFT code, 6 runs (171 atoms): 235 to 725 s each on 8 vCPUs (AMD EPYC, AMD EPYC 9755, Intel Xeon).", "single points in HSE06, DD-PBE0, HISS, with the search for lower states, in our DFT code, 4 runs (171 atoms): 44 to 142 s each on one H100.", "HSE06 relaxation and single point, in our DFT code, 3 runs (171 atoms): 26 to 62 s each on one H100.", "single points in HSE06, DD-PBE0, HISS, with the search for lower states, in our DFT code (171 atoms): 39 s on one H200.", "HSE06 relaxation and single point, in our DFT code, 2 runs (171 atoms): 21 to 23 s each on one H200.", "r²SCAN force constants by finite differences, in our DFT code, 3 runs (171 atoms): 267 to 374 s each on 8 vCPUs (AMD EPYC, AMD EPYC 9755).", "the molecule O₂ in each method, in our DFT code (2 atoms): 291 s on 8 vCPUs (AMD EPYC).", "the molecule H₂ in each method, in our DFT code (2 atoms): 179 s on 8 vCPUs (AMD EPYC).", "single points in r²SCAN, HSE06, DD-PBE0, HISS, with the search for lower states, in our DFT code (171 atoms): 126 s on one H200.", "single points in HSE06, with the search for lower states, in our DFT code (171 atoms): 46 s on one H200."]}